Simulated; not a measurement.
{"formula": "K4InCl5", "space_group": "C2/m", "property": "effective masses", "method": {"name": "r²SCAN+rVV10 without spin–orbit coupling or phonons, as the bare bands' conductivity masses, averaged over each edge's carriers at 300 K", "program": "The DFT code and BoltzTraP2 26.3.1", "known_error": "We have no test on bands as narrow as its holes', whose masses depend strongly on the functional, and whose real carriers often hop as small polarons, while in our tests the electrons' masses of 12 semiconductors were 8% off HSE06's."}, "notes": ["A carrier's mass is the harmonic mean over directions.", "The distance to the next band is the least at one k-point, among the states within 0.1 eV of the edge.", "Spin–orbit coupling on its heavy atoms can change the masses markedly.", "Coordinates of k are in the reciprocal axes of the conventional cell.", "The remaining notes are on the crystal's structure and ground state.", "The gap of a halide in r²SCAN+rVV10 is typically 25 to 35% too narrow, by our tests."], "structure": {"cell": {"a": 14.71, "b": 4.41, "c": 10.861, "beta": 119.71}, "sites": [["K", "4i", 0.2025, 0, 0.7984], ["K", "4i", 0.4024, 0, 0.6025], ["In", "2a", 0, 0, 0], ["Cl", "2c", 0, 0, 0.5], ["Cl", "4i", 0.2013, 0, 0.3047], ["Cl", "4i", 0.396, 0, 0.1024]], "relaxed_in": "r²SCAN+rVV10", "starting_structure": "a calculated one from the Alexandria database"}, "values": {"electron_mass_mₑ": 1.9, "electron_masses_by_direction_mₑ": {"along b": 0.72, "at 4° from a": 6.5, "at 4° from the normal to the ab plane": 35}, "electron_density_of_states_mass_mₑ": 4.6, "effective_density_of_conduction_states_at_300_K_per_cm3": 2.5e+20, "conduction_bottom_at": "zone-boundary point k = (1, 0, −0.5)", "distance_to_the_next_conduction_band_eV": 0.22, "hole_mass_mₑ": 13, "hole_masses_by_direction_mₑ": {"along b": 7.2, "at 21° from [101]": 17, "at 2° from [10−1]": 32}, "hole_density_of_states_mass_mₑ": 12, "effective_density_of_valence_states_at_300_K_per_cm3": 1.1e+21, "valence_top_at": "near k = (0.02, 0.33, 0.48)", "distance_to_the_next_valence_band_eV": 1.7}, "ground_state": {"method": "r²SCAN+rVV10", "program": "dft", "energy_above_hull_meV_per_atom": 33, "magnetic_order": "none"}, "run_times": {"this_property": ["r²SCAN+rVV10 single point with band energies, 5 runs (10 atoms, 30 k-points): from 5 s (bands at 58 k-points) to 22 s (bands at 320 k-points) on 16 vCPUs, summing to 56 s.", "r²SCAN+rVV10 single point with band energies (10 atoms, 30 k-points, bands at 1 k-point): 6 s on 4 vCPUs (AMD EPYC).", "BoltzTraP2, band interpolation and Boltzmann transport (10 atoms, 3 bands, 562 irreducible k-points): 7 s on 4 vCPUs (AMD EPYC).", "Together these used 16 vCPU-minutes."]}}